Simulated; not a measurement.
{"material": "amorphous SiO₂/largely crystalline HfO₂ with an oxide layer of 50% Tb and 50% Zr", "family": "dipole layers between amorphous silica and largely crystalline hafnia", "design": {"dopant": "Zr", "codopant": "Tb", "share": 50}, "added_cations_1e14_per_cm2": {"Tb": 3.63, "Zr": 3.63}, "method": "Learned potentials made this structure. NEP89 quenched the two films, and PET-MAD relaxed them, and then, with every mass set to 25 u, melted the middle of the stack at 5000 K, held it at 3200 K for 4.5 ps, cooled it to 1400 K in 9 ps and then to 100 K, and relaxed it. r²SCAN in our DFT code at 500 eV (PAW, Γ point, dipole correction) then relaxed it for up to 12 steps, towards 0.12 eV/Å. Atoms tagged 0 stayed where the potentials put them, and those tagged 2 moved as one body. The undoped stacks' and crystalline oxides' values were calculated beforehand in our DFT code, with the same PAW files. A threshold shift is the vacuum step of a blank, which is the same stack with a layer of HfO₂, less this stack's. The learned potential is poor for open 4f shells, so it melted Y in place of Tb, and only the DFT relaxation tells the two apart. There Tb is trivalent, with its 4f electrons held in the core, so their levels are left out of the gap.", "check_against_measurements": "This method missed its check: for six elements, differences between mean shifts were 0.32 V off, where 0.25 was allowed and predicting no change gives 0.44. That supports a large change's direction, and not its size. The other quantities are unchecked. No measured shift was compared for Tb. No measured shift was compared for Zr.", "limits": "There is no silicon channel, gate metal or fixed charge, and the layer was put at the interface by hand. The potentials have no explicit long-range electrostatics. PET-MAD's energies favour large dipoles more than r²SCAN's do, so it probably exaggerates differences between layers. The slab's free faces can set its gap. The melt's height is fixed by an assumed volume for each oxide, which the added thickness mostly repeats.", "note": "This is one small glass. Its step scatters from glass to glass by 0.6 to 1.2 V, depending on the layer, so only the mean of many is a prediction. A state's shares are as our DFT code divides it among the atoms, and another division would give other shares.", "caution": "Some of these results are doubtful; see the notes after them.", "zero_of_the_shifts": "The blank only adds HfO₂ to HfO₂, which should shift nothing, yet its vacuum step lies 0.26 ± 0.05 V from that of the stack with no layer, for an unknown cause. So the zero of these shifts is unsure by about that much, and those from the blank were mostly more negative than the measured ones.", "threshold_shift_of_all_cells_V": {"mean": -0.348, "standard_error": 0.06, "cells": 125, "mean_from_the_stack_with_no_layer": -0.085}, "r2SCAN": {"vacuum_step_hafnia_less_silica_eV": -0.637, "slab_gap_eV": 4.142, "highest_filled_state_shares": {"O": 0.94, "Si": 0.0, "Hf": 0.06, "Zr": 0.0, "Tb": 0.0}, "lowest_empty_state_shares": {"O": 0.47, "Si": 0.0, "Hf": 0.49, "Zr": 0.03, "Tb": 0.01}, "threshold_shift_V": -1.038, "largest_force_left_eV_per_angstrom": 0.76, "dopants": {"Tb": {"effective_coordination_number": 5.2, "oxygen_bond_angstrom": 2.274, "share_of_its_oxygens_on_Si": 0.29, "share_of_its_oxygens_on_Hf": 0.53}, "Zr": {"effective_coordination_number": 4.93, "oxygen_bond_angstrom": 2.061, "share_of_its_oxygens_on_Si": 0.38, "share_of_its_oxygens_on_Hf": 0.52}}, "Si_O_Si_bridges": 40, "oxygens_on_one_Si": 15, "O_O_bonds": 0}, "structure_from_the_learned_potentials": {"cell_angstrom": [10.5, 10.5, 30.0], "elements": "O O O Si O O O Si Si Si O O O O Si O O O O O O O O O O Si Si O O O Si Si O Si O O Si O O O Si Si Si O Si O O Si O O O O O O O O Si O Si O O Si Si O Si O Si Si O Si O O O Hf O O Hf O O Hf O O O Hf O O Hf Hf Hf O O Hf Hf O O O Hf Hf O O O O O O O Hf O Hf Hf Hf O O O O O O O Hf O O Hf O O Hf O Hf O O O Hf Hf O Hf O O O O O O O O Hf Hf O O Zr Zr O O Zr Tb O O O O O Tb O Zr O O O Tb Tb O O", "tags": "1001110110101101100000101001101011100010000010100111001000101100001101112212211111121222211122112122221221111212122211112211211111112121122221211111111111111111111111", "positions_angstrom": [[9.27, 9.963, 12.162], [8.244, 7.063, 5.491], [1.873, 1.411, 7.31], [2.225, 2.607, 11.497], [3.462, 3.003, 15.918], [2.372, 6.509, 10.551], [1.326, 9.439, 7.58], [6.637, 4.904, 11.226], [9.963, 2.69, 9.949], [7.905, 9.722, 8.787], [4.689, 0.14, 13.442], [9.821, 8.393, 6.77], [6.319, 5.479, 14.463], [2.684, 1.048, 11.744], [4.308, 3.884, 6.7], [9.265, 1.691, 13.549], [5.857, 3.648, 10.44], [9.495, 9.501, 9.116], [7.973, 9.884, 5.576], [5.726, 4.216, 5.976], [7.394, 2.097, 5.844], [3.8, 10.243, 7.805], [6.049, 2.397, 14.193], [7.485, 3.846, 7.893], [7.39, 5.705, 9.901], [7.238, 3.66, 6.28], [0.405, 1.994, 7.06], [0.935, 2.638, 10.549], [7.759, 4.695, 12.368], [1.698, 5.361, 8.046], [5.035, 5.912, 13.544], [2.68, 9.256, 8.427], [3.337, 3.613, 10.862], [3.212, 10.105, 11.255], [8.951, 1.823, 10.887], [7.784, 0.582, 7.906], [1.443, 4.853, 6.516], [3.001, 4.612, 6.005], [1.031, 2.14, 15.223], [8.394, 4.509, 5.501], [8.338, 4.94, 8.751], [3.43, 1.327, 7.7], [1.965, 6.646, 8.986], [0.536, 7.417, 9.043], [6.254, 9.787, 11.5], [4.382, 4.26, 8.304], [9.403, 4.191, 9.729], [0.031, 8.687, 8.172], [7.431, 8.528, 7.748], [2.361, 9.719, 9.934], [4.794, 10.104, 10.899], [2.93, 8.766, 12.217], [0.649, 3.451, 6.423], [0.347, 5.81, 5.713], [7.171, 9.753, 10.159], [4.195, 2.248, 6.613], [9.213, 5.822, 6.028], [9.158, 5.789, 7.655], [6.086, 0.848, 13.836], [9.852, 1.128, 6.18], [6.663, 8.503, 12.295], [9.96, 2.433, 14.833], [8.248, 0.815, 6.352], [3.086, 7.684, 8.367], [8.273, 8.459, 6.333], [10.147, 2.132, 8.455], [1.975, 7.308, 11.933], [4.414, 3.366, 9.689], [3.798, 1.894, 9.172], [8.747, 0.934, 12.234], [2.166, 6.4, 13.242], [4.103, 4.68, 14.138], [9.148, 0.99, 22.233], [5.224, 9.827, 22.934], [4.976, 4.913, 17.202], [3.95, 2.684, 24.131], [5.423, 6.147, 22.621], [1.874, 9.078, 15.014], [9.53, 7.855, 21.885], [8.165, 5.102, 20.481], [10.136, 5.51, 20.595], [5.8, 9.36, 20.924], [3.125, 9.549, 19.978], [2.844, 7.71, 23.878], [6.03, 2.419, 17.161], [1.056, 4.36, 22.438], [5.317, 2.614, 22.591], [7.778, 0.947, 23.769], [0.386, 6.356, 22.421], [1.701, 5.633, 15.74], [3.41, 1.569, 18.528], [2.087, 0.848, 19.849], [2.604, 4.363, 23.74], [3.404, 9.665, 24.326], [8.848, 3.714, 21.894], [1.242, 5.766, 18.623], [10.485, 2.558, 22.698], [9.632, 10.07, 18.669], [6.023, 8.095, 23.423], [6.872, 5.935, 24.118], [3.81, 4.267, 22.095], [6.338, 4.333, 22.214], [7.3, 6.543, 21.601], [8.738, 9.468, 23.731], [1.149, 8.305, 22.968], [4.834, 8.62, 19.292], [3.125, 7.757, 18.302], [6.412, 6.122, 18.01], [1.626, 4.558, 20.286], [7.999, 7.569, 23.292], [0.053, 8.141, 18.461], [9.146, 2.617, 24.25], [0.691, 9.81, 20.359], [1.473, 2.693, 24.303], [1.574, 6.118, 24.182], [1.128, 0.701, 22.762], [8.159, 6.567, 18.878], [1.697, 8.01, 19.66], [5.839, 10.333, 18.602], [5.346, 6.686, 19.557], [10.235, 9.797, 22.169], [3.877, 7.737, 22.219], [8.585, 9.809, 20.343], [8.097, 2.99, 17.614], [6.161, 0.004, 24.509], [8.375, 5.286, 14.393], [8.375, 9.549, 17.255], [1.192, 2.52, 20.632], [6.876, 10.459, 14.901], [9.876, 6.172, 17.928], [5.511, 3.754, 15.534], [0.466, 7.812, 12.03], [7.91, 4.261, 23.616], [9.401, 4.242, 18.435], [6.441, 0.886, 22.204], [6.803, 4.262, 19.099], [1.949, 6.492, 20.98], [6.671, 2.7, 24.099], [9.302, 5.993, 23.628], [3.827, 0.888, 22.255], [4.029, 5.975, 24.14], [6.936, 0.471, 20.202], [2.703, 1.083, 23.902], [8.292, 1.362, 18.857], [7.458, 4.496, 16.291], [3.736, 9.081, 14.427], [2.156, 4.003, 14.636], [5.42, 5.778, 11.959], [9.978, 4.029, 14.451], [6.489, 9.815, 16.744], [3.016, 5.794, 17.431], [5.593, 2.206, 20.369], [1.822, 3.263, 12.876], [9.025, 6.952, 13.619], [6.958, 0.702, 12.331], [9.517, 6.344, 16.025], [8.803, 7.969, 11.752], [4.282, 10.094, 16.099], [4.878, 3.066, 18.751], [0.969, 0.572, 18.172], [3.254, 4.259, 19.146], [9.064, 2.117, 16.132], [2.535, 1.0, 16.523], [0.584, 7.3, 14.547], [4.594, 7.333, 14.156], [5.863, 7.973, 17.329]]}, "structure_after_r2SCAN": {"cell_angstrom": [10.5, 10.5, 30.0], "elements": "O O O Si O O O Si Si Si O O O O Si O O O O O O O O O O Si Si O O O Si Si O Si O O Si O O O Si Si Si O Si O O Si O O O O O O O O Si O Si O O Si Si O Si O Si Si O Si O O O Hf O O Hf O O Hf O O O Hf O O Hf Hf Hf O O Hf Hf O O O Hf Hf O O O O O O O Hf O Hf Hf Hf O O O O O O O Hf O O Hf O O Hf O Hf O O O Hf Hf O Hf O O O O O O O O Hf Hf O O Zr Zr O O Zr Tb O O O O O Tb O Zr O O O Tb Tb O O", "tags": "1001110110101101100000101001101011100010000010100111001000101100001101112212211111121222211122112122221221111212122211112211211111112121122221211111111111111111111111", "positions_angstrom": [[9.157, 9.579, 11.887], [8.244, 7.063, 5.491], [1.873, 1.411, 7.31], [2.168, 2.65, 11.474], [3.387, 2.377, 15.775], [2.35, 6.526, 10.574], [1.326, 9.439, 7.58], [6.596, 4.889, 11.184], [9.878, 2.592, 9.967], [7.905, 9.722, 8.787], [4.649, -0.306, 13.41], [9.821, 8.393, 6.77], [6.246, 4.926, 14.38], [2.719, 1.127, 11.773], [4.308, 3.884, 6.7], [9.19, 1.218, 13.466], [5.854, 3.601, 10.409], [9.495, 9.501, 9.116], [7.973, 9.884, 5.576], [5.726, 4.216, 5.976], [7.394, 2.097, 5.844], [3.8, 10.243, 7.805], [5.96, 1.993, 14.101], [7.485, 3.846, 7.893], [7.345, 5.722, 9.852], [7.238, 3.66, 6.28], [0.405, 1.994, 7.06], [0.852, 2.559, 10.575], [7.813, 4.89, 12.252], [1.698, 5.361, 8.046], [4.96, 5.569, 13.593], [2.68, 9.256, 8.427], [3.266, 3.645, 10.795], [3.122, 10.158, 11.234], [8.897, 1.621, 10.855], [7.784, 0.582, 7.906], [1.443, 4.853, 6.516], [3.001, 4.612, 6.005], [0.847, 1.723, 15.113], [8.394, 4.509, 5.501], [8.338, 4.94, 8.751], [3.43, 1.327, 7.7], [1.965, 6.646, 8.986], [0.536, 7.417, 9.043], [6.147, 9.576, 11.37], [4.382, 4.26, 8.304], [9.316, 4.112, 9.77], [0.031, 8.687, 8.172], [7.431, 8.528, 7.748], [2.288, 9.808, 9.891], [4.675, 9.988, 10.852], [2.656, 8.858, 12.16], [0.649, 3.451, 6.423], [0.347, 5.81, 5.713], [7.001, 9.81, 10.036], [4.195, 2.248, 6.613], [9.213, 5.822, 6.028], [9.158, 5.789, 7.655], [6.028, 0.428, 13.823], [9.852, 1.128, 6.18], [6.513, 8.203, 12.019], [9.767, 2.022, 14.761], [8.248, 0.815, 6.352], [3.086, 7.684, 8.367], [8.273, 8.459, 6.333], [10.147, 2.132, 8.455], [1.925, 7.312, 11.955], [4.4, 3.359, 9.68], [3.798, 1.894, 9.172], [8.673, 0.555, 12.098], [2.477, 6.746, 13.36], [3.952, 4.39, 14.172], [8.823, 0.463, 22.166], [4.899, 9.3, 22.866], [4.742, 4.339, 17.15], [3.626, 2.157, 24.064], [5.098, 5.62, 22.554], [1.766, 8.84, 15.108], [9.211, 7.33, 21.82], [7.875, 4.585, 20.438], [9.852, 5.013, 20.51], [5.548, 8.821, 20.85], [2.927, 9.096, 19.961], [2.519, 7.183, 23.81], [5.882, 1.931, 17.05], [0.731, 3.833, 22.371], [4.992, 2.087, 22.524], [7.453, 0.42, 23.702], [0.061, 5.829, 22.354], [1.671, 5.231, 15.627], [3.161, 1.023, 18.389], [1.854, 0.346, 19.748], [2.279, 3.836, 23.673], [3.08, 9.138, 24.259], [8.547, 3.193, 21.835], [1.049, 5.09, 18.572], [10.16, 2.031, 22.631], [9.399, 9.526, 18.619], [5.698, 7.568, 23.356], [6.547, 5.408, 24.051], [3.485, 3.74, 22.028], [6.013, 3.806, 22.147], [6.973, 6.016, 21.534], [8.413, 8.941, 23.664], [0.824, 7.778, 22.901], [4.61, 8.09, 19.215], [2.816, 7.349, 18.29], [6.21, 5.549, 17.925], [1.474, 4.006, 20.275], [7.674, 7.042, 23.225], [-0.136, 7.594, 18.532], [8.822, 2.09, 24.183], [0.452, 9.351, 20.331], [1.148, 2.166, 24.236], [1.249, 5.591, 24.115], [0.803, 0.174, 22.695], [7.898, 6.04, 18.863], [1.484, 7.59, 19.754], [5.64, 9.789, 18.505], [5.011, 6.124, 19.419], [9.91, 9.27, 22.102], [3.552, 7.21, 22.152], [8.341, 9.276, 20.286], [7.89, 2.472, 17.595], [5.836, -0.523, 24.442], [8.294, 5.026, 14.559], [8.182, 8.972, 17.199], [0.954, 1.999, 20.556], [6.827, 10.072, 14.896], [9.694, 5.63, 18.053], [5.367, 3.286, 15.469], [0.344, 7.329, 12.213], [7.585, 3.734, 23.549], [9.178, 3.688, 18.438], [6.116, 0.359, 22.137], [6.567, 3.711, 19.057], [1.664, 5.965, 20.948], [6.346, 2.172, 24.032], [8.977, 5.466, 23.561], [3.502, 0.361, 22.188], [3.704, 5.448, 24.073], [6.679, -0.065, 20.143], [2.378, 0.556, 23.834], [8.055, 0.828, 18.798], [7.266, 4.173, 16.381], [3.612, 8.578, 14.262], [2.053, 3.488, 14.73], [5.298, 5.564, 11.984], [9.706, 3.619, 14.397], [6.284, 9.236, 16.642], [2.87, 5.371, 17.493], [5.322, 1.65, 20.273], [1.7, 3.379, 12.808], [8.865, 6.812, 13.914], [6.897, 0.354, 12.314], [9.499, 5.842, 16.116], [8.606, 7.436, 11.896], [4.187, 9.54, 15.981], [4.638, 2.486, 18.63], [0.729, 0.006, 18.084], [3.096, 3.715, 19.141], [8.866, 1.71, 16.05], [2.281, 0.321, 16.378], [0.53, 7.021, 14.637], [4.81, 7.013, 14.28], [5.655, 7.397, 17.274]]}, "notes_on_the_results": {"known_limit": "Where our DFT code holds a lanthanide's 4f shell in the core, it uses pslibrary's PAW files with an added f projector. That projector was set by agreement with VASP, so a repeat in VASP isn't wholly independent. "}, "run_times": ["melt and quench of 2 cells with the learned potential PET-MAD, 64 runs (166 atoms): 2,493 to 5,575 s each on 4 vCPUs (AMD EPYC, Intel Xeon).", "r²SCAN relaxation in our DFT code, 127 runs (166 atoms): 112 to 939 s each on 16 vCPUs (AMD EPYC, Intel Xeon).", "HSE06 single point in our DFT code, 4 runs (166 atoms): 434 to 899 s each on 16 vCPUs (AMD EPYC, Intel Xeon)."]}